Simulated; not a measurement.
{"formula": "Ba2ScSnTe5", "space_group": "Cmc2_1", "property": "plasma frequency and Fermi velocity", "method": {"name": "r²SCAN+rVV10", "program": "The DFT code and BoltzTraP2 26.3.1", "known_error": "In our tests on 28 metals, its plasma frequencies missed the measured ones by 13% in the median and were mostly too high, most of all in the magnets Fe and FeSn, at 1.7 and 2.6 times the measured."}, "notes": ["The sums over the Fermi surface are at 300 K, without spin–orbit coupling. The plasma frequency is Drude's, unscreened. All electrons are taken to have one mean free path λ, which isn't calculated. Correlations that make electrons heavier are left out."], "caution": "Some of these results are doubtful; see the notes after them.", "values": {"plasma_frequency_eV": 2.08, "rms_fermi_velocity_1e5_m_per_s": 4.37, "resistivity_times_mean_free_path_1e-16_ohm_m2": 57.0, "lowest_plasma_frequency_eV": 0.19, "highest_plasma_frequency_eV": 3.02, "resistivity_times_mean_free_path_along_best_axis_1e-16_ohm_m2": 30.1, "resistivity_times_mean_free_path_along_worst_axis_1e-16_ohm_m2": null}, "structure": {"cell": {"a": 4.539, "b": 19.645, "c": 14.236}, "sites": [["Ba", "4a", 0, 0.1156, 0], ["Ba", "4a", 0, 0.1393, 0.3701], ["Sc", "4a", 0, 0.2092, 0.661], ["Sn", "4a", 0, 0.4568, 0.2417], ["Te", "4a", 0, 0.0543, 0.6155], ["Te", "4a", 0, 0.2875, 0.0292], ["Te", "4a", 0, 0.3153, 0.305], ["Te", "4a", 0, 0.3548, 0.683], ["Te", "4a", 0, 0.4892, 0.9281]], "relaxed_in": "r²SCAN+rVV10", "starting_structure": "a calculated one from the Alexandria database"}, "ground_state": {"method": "r²SCAN+rVV10", "program": "dft", "energy_above_hull_meV_per_atom": 54, "magnetic_order": "none"}, "notes_on_the_results": {"notes": ["The plasma frequency is 3.02 eV along c, 1.95 along a and 0.19 along b, with a root mean square of 2.08. On their own k-mesh, these sums have 0.30 states per eV and atom at the Fermi level.", "The resistivity times λ is 30.1 × 10⁻¹⁶ Ω m² along c, 52.3 along a and 4500 along b, with a harmonic mean of 57.0. A product of over 999 isn't given as a value, since it is only rough, and the k-mesh's noise can make it far too low.", "A plasma frequency under 0.2 eV may be mostly the k-mesh's noise.", "A check of the slopes at some points suggests that the interpolation makes the plasma frequency about 6% too high.", "The remaining notes are on the crystal's structure and ground state.", "Spin–orbit coupling takes the ground state's density of states at the Fermi level from 0.29 to 0.20 per eV per atom."]}, "run_times": {"this_property": ["r²SCAN+rVV10 single point with band energies, 21 runs (18 atoms, 80 k-points): from 28 s (bands at 28 k-points) to 7.5 min (bands at 1,148 k-points) on 16 vCPUs, summing to 57 min.", "BoltzTraP2, band interpolation and Boltzmann transport, 6 runs (18 atoms, 3 bands): from 1 s (88 irreducible k-points) to 53 s (2,900 irreducible k-points) on 4 vCPUs (AMD EPYC), summing to 67 s.", "BoltzTraP2, band interpolation and Boltzmann transport (18 atoms, 3 bands, 8,036 irreducible k-points): 3.0 min on 32 vCPUs (AMD EPYC).", "Together these used 17 vCPU-hours."]}}